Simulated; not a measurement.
{"formula": "Cu8Zn2Ga", "space_group": "Immm", "property": "optical response and colour of a metal", "method": {"name": "r²SCAN", "program": "dft", "known_error": "In our tests on 21 metals, its reflectance near 633 nm missed the measured one by 4 percentage points in the median, but by 19 to 28 in copper, TiN and AuAl₂, and in an earlier test by 38 in VN."}, "notes": ["The spectrum is that of independent particles, without local fields or spin–orbit coupling. The free electrons' damping isn't calculated, but taken as 0.1 eV. The transitions between bands are smeared by 0.1 eV, and their lifetimes, which would smooth peaks and dips, are left out.", "A reflectance is a flat surface's at normal incidence, and the colour is that of its mirror reflection in daylight. They and ε are means over polarisations. The film is free-standing and has that mean ε, and the sunlight is AM1.5G. The sphere is far smaller than the wavelength, and a value for a range is a mean over photon energy.", "r²SCAN puts the filled d bands of Cu too high, so any transitions from them begin too low, in a true metal by some tenths of an eV.", "The lowest plasmon is taken as the first energy at which ε₁ rises through zero with an ε₂ under 2, or under 5 if that zero is sharp. The strongest peak of energy loss can lie far higher. Over 8 eV ε₁ often grazes zero, so the plasmon can be many eV wide, and another zero could have counted. Its energy hasn't been tested against measurement."], "structure": {"cell": {"a": 3.546, "b": 7.502, "c": 10.511}, "sites": [["Cu", "4g", 0, 0.239, 0], ["Cu", "4i", 0, 0, 0.1755], ["Cu", "8l", 0, 0.2527, 0.3323], ["Zn", "4j", 0.5, 0, 0.3546], ["Ga", "2b", 0, 0.5, 0.5]], "relaxed_in": "r²SCAN", "starting_structure": "a calculated one from the Alexandria database"}, "values": {"unscreened_plasma_energy_of_free_electrons_eV": 7.76, "least_unscreened_plasma_energy_over_polarisations_eV": 7.35, "polarisation_of_plasmon_and_onset": "none, as they are those of the mean ε", "lowest_plasmon_eV": 11.51, "interband_onset_eV": null, "reflectance_percent": {"450 nm": 52, "550 nm": 74, "633 nm": 86, "650 nm": 87}, "permittivity_at_633_nm": {"ε1": -15, "ε2": 5.2}, "interband_ε2": {"0.5 eV": 80, "0.75 eV": 40, "1 eV": 19, "1.25 eV": 9.9, "1.5 eV": 6.2, "2 eV": 4.5, "3 eV": 7.3, "5 eV": 6.0}, "plasmonic_quality_−ε1/ε2_at_633_nm": 3.0, "colour_CIELAB": {"L*": 89, "a*": 2, "b*": 19, "C*": 19}, "sunlight_absorbed_by_an_opaque_piece_percent": 18, "daylight_through_a_10_nm_film_percent": 46, "width_of_hyperbolic_range_eV": 0.0, "absorption_of_a_small_sphere_in_water_um2_per_um3": {"400 to 700 nm": 28, "700 to 1350 nm": 1.1}, "mean_interband_ε2_from_800_to_2500_nm": 26}, "ground_state": {"method": "r²SCAN", "program": "dft", "energy_above_hull_meV_per_atom": 81, "magnetic_order": "none"}, "notes_on_the_results": {"notes": ["The free electrons' plasma energy is 7.76 eV (7.9 along a, 8.0 along b and 7.4 along c). With the transitions between bands, the lowest plasmon lies at 11.51 eV, where the mean ε₁ rises through zero and ε₂, with the free electrons' part, is 1.5.", "Up to 8 eV, the mean ε₂ of the transitions between bands has a local peak of 8.6 at 3.5 eV. It is already over 1 at 0.3 eV, the lowest energy that is looked at, so no onset is given. A clear window, in which it stays under 1 just above the plasmon, is looked for only where the plasmon lies under 5 eV.", "At 633 nm, by axis, ε is −15 + 5.2i along a, −17 + 3.3i along b and −15 + 7.2i along c. Depending on the polarisation, it reflects 85% along a, 92% along b and 81% along c, a contrast of 11 points.", "The absorption of a small sphere of it in water has no strong, clear peak between 0.5 and 5 eV, but rises to 87 μm² per μm³ by 5 eV. The sphere's plasmon needs ε₁ near −3.5 and a small ε₂."]}, "run_times": {"this_property": ["r²SCAN single point with independent-particle optics (11 atoms, 384 k-points, 96-point k-mesh for the optics, 142 bands, k·p interpolation between the k-points): 1.9 min on 4 vCPUs (Intel Xeon)."]}}